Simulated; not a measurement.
{"formula": "LiAlOS", "space_group": "Pmc2_1", "property": "orbital make-up of the electronic states", "method": {"name": "r²SCAN, with Löwdin's projections of the states", "program": "our DFT code", "known_error": "In our tests on 61 crystals, our DFT code and VASP agreed within 0.05 eV on a centre and 1 point on a share nine times in ten, but another choice of orbitals often changes a share by 10 to 60% of itself, and typically moves a centre by 0.1 eV, or by 0.3 for an early metal's d and 0.7 for a metal's p."}, "notes": ["Our DFT code projects the states on free atoms' orbitals, made orthogonal by Löwdin's method, and our own script averages over energy, so counts and shares are approximate.", "A shell's centre is the mean energy of the middle 80% of its filled states, over all its element's atoms, and its marks are the means around their 10% and 90% points. Its count includes its share of the bonds, so a formally empty shell has one too.", "Energies are from the valence-band top, and states are counted down to −12 eV. A shell may have gaps between its marks, so its centre is a mean and needn't be a level. Weight in a distant band can pull a mark far out, and the centre too.", "The shares of the highest filled and the lowest empty state are means over any states that are degenerate with them. Those within 0.3 eV can differ, since a flatter band nearby can outweigh that state.", "The remaining notes are on the crystal's structure and ground state.", "The gap in r²SCAN is typically 20 to 30% too narrow, by our tests."], "caution": "Some of these results are doubtful; see the notes after them.", "structure": {"cell": {"a": 3.56, "b": 6.443, "c": 5.272}, "sites": [["Li", "2a", 0, 0.2156, 0], ["Al", "2b", 0.5, 0.376, 0.4065], ["O", "2b", 0.5, 0.3867, 0.0718], ["S", "2a", 0, 0.188, 0.5264]], "relaxed_in": "r²SCAN", "starting_structure": "a calculated one from the Open Quantum Materials Database"}, "values": {"filled_shells": {"Al 3p": {"electrons_per_atom": 1.1, "centre_eV": -4.76, "lower_mark_eV": -11.7, "upper_mark_eV": -1.5}, "O 2p": {"electrons_per_atom": 5.3, "centre_eV": -3.39, "lower_mark_eV": -5.4, "upper_mark_eV": -1.6}, "S 3p": {"electrons_per_atom": 5.0, "centre_eV": -1.7, "lower_mark_eV": -3.9, "upper_mark_eV": -0.5}}, "shares_within_0.3_eV_of_the_valence_band_top_percent": {"S 3p": 80, "O 2p": 15, "Al 3p": 2, "the rest": 3}, "shares_within_0.3_eV_of_the_conduction_band_bottom_percent": {"Al 3p": 11, "S 3p": 5, "O 2p": 2, "the rest": 82}, "shares_of_the_highest_filled_state_percent": {"S 3p": 79, "O 2p": 18, "Al 3p": 1, "the rest": 2}, "shares_of_the_lowest_empty_state_percent": {"S 3p": 3, "Al 3p": 2, "O 2p": 1, "the rest": 95}}, "ground_state": {"method": "r²SCAN", "program": "our DFT code", "energy_above_hull_meV_per_atom": 71, "magnetic_order": "none"}, "notes_on_the_results": {"notes": ["What a shell has below the lowest energy that is counted, as in the 2s bands of N, O and F, is left out, so its count can be short. That limit may run through a band here, so the marks and centres of Al 3p may depend on it.", "The rest of the states lies in shells that aren't named, such as most elements' outer s, or in no orbital, as between the atoms. At the conduction-band bottom it is so large that the named shells are a poor description. Most metals' empty p shells aren't projected on, so their neighbours' counts and shares take in part of that weight."]}, "run_times": {"this_property": ["Our DFT code, r²SCAN single point with density of states (8 atoms, 140 k-points, 1,584-point k-mesh for the density of states): 16 s on 16 vCPUs (Intel Xeon)."]}}